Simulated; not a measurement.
{"formula": "NbSiAs", "space_group": "P4/nmm", "property": "optical response and colour of a metal", "method": {"name": "r²SCAN", "program": "dft", "known_error": "In our tests on 21 metals, its reflectance near 633 nm missed the measured one by 4 percentage points in the median, but by 19 to 28 in copper, TiN and AuAl₂, and in an earlier test by 38 in VN."}, "notes": ["The spectrum is that of independent particles, without local fields or spin–orbit coupling. The free electrons' damping isn't calculated, but taken as 0.1 eV. The transitions between bands are smeared by 0.1 eV, and their lifetimes, which would smooth peaks and dips, are left out.", "A reflectance is a flat surface's at normal incidence, and the colour is that of its mirror reflection in daylight. They and ε are means over polarisations. The film is free-standing and has that mean ε, and the sunlight is AM1.5G. The sphere is far smaller than the wavelength, and a value for a range is a mean over photon energy.", "The lowest plasmon is taken as the first energy at which ε₁ rises through zero with an ε₂ under 2, or under 5 if that zero is sharp. The strongest peak of energy loss can lie far higher. Over 8 eV ε₁ often grazes zero, so the plasmon can be many eV wide, and another zero could have counted. Its energy hasn't been tested against measurement."], "values": {"unscreened_plasma_energy_of_free_electrons_eV": 2.26, "least_unscreened_plasma_energy_over_polarisations_eV": 2.17, "polarisation_of_plasmon_and_onset": "none, as they are those of the mean ε", "lowest_plasmon_eV": 20.55, "interband_onset_eV": null, "reflectance_percent": {"450 nm": 54, "550 nm": 48, "633 nm": 47, "650 nm": 47}, "permittivity_at_633_nm": {"ε1": 19, "ε2": 17}, "interband_ε2": {"0.5 eV": 36, "0.75 eV": 24, "1 eV": 18, "1.25 eV": 15, "1.5 eV": 13, "2 eV": 17, "3 eV": 25, "5 eV": 18}, "colour_CIELAB": {"L*": 75, "a*": 1, "b*": -5, "C*": 5}, "sunlight_absorbed_by_an_opaque_piece_percent": 51, "daylight_through_a_10_nm_film_percent": 20, "width_of_hyperbolic_range_eV": 0.0, "absorption_of_a_small_sphere_in_water_um2_per_um3": {"400 to 700 nm": 6.3, "700 to 1350 nm": 3.6}, "mean_interband_ε2_from_800_to_2500_nm": 20}, "structure": {"origin_choice": 2, "cell": {"a": 3.504, "c": 7.916}, "sites": [["Nb", "2c", 0.25, 0.25, 0.2544], ["Si", "2a", 0.75, 0.25, 0], ["As", "2c", 0.25, 0.25, 0.6131]], "relaxed_in": "r²SCAN", "starting_structure": "a measured one from the Crystallography Open Database"}, "ground_state": {"method": "r²SCAN", "program": "dft", "energy_above_hull_meV_per_atom": 0, "magnetic_order": "none"}, "notes_on_the_results": {"notes": ["The free electrons' plasma energy is 2.26 eV (2.3 across c and 2.2 along c). The mean ε₁ first rises through zero at 0.53 eV, but with an ε₂ of 36 that is too damped to count as a plasmon. The lowest zero that is sharp, or has little loss, is the plasmon at 20.55 eV.", "Up to 8 eV, the mean ε₂ of the transitions between bands has a local peak of 28 at 2.8 eV. It is already over 1 at 0.3 eV, the lowest energy that is looked at, so no onset is given. A clear window, in which it stays under 1 just above the plasmon, is looked for only where the plasmon lies under 5 eV.", "At 633 nm, depending on the polarisation, it reflects 45% across c and 50% along c, a contrast of 5 points.", "The absorption of a small sphere of it in water has no strong, clear peak between 0.5 and 5 eV, but rises to 29 μm² per μm³ by 5 eV. The sphere's plasmon needs ε₁ near −3.5 and a small ε₂.", "From 3.61 eV to 4.15 eV, ε₁ is negative for one polarisation and positive for another, and that is the widest of several such stretches. But to count as hyperbolic it has to be larger in size than ε₂ in both, and no such range is 0.05 eV wide. Within that stretch it comes nearest at 4.04 eV, where ε is 2.8 + 18i across c and −1.1 + 18i along c."]}, "run_times": {"this_property": ["r²SCAN single point with independent-particle optics (6 atoms, 576 k-points, 40 empty bands): 5.5 min on 4 vCPUs (AMD EPYC)."]}}